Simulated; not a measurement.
{"material": "amorphous Hf₀.₅Ti₀.₅O₁.₇₁N₀.₁₉ on GaN", "family": "amorphous insulators on GaN and silicon carbide", "design": {"channel": "GaN", "host": "Hf", "guest": "Ti", "share": 0.5, "nitrogen": 0.1}, "what": "one periodic stack of amorphous Hf₀.₅Ti₀.₅O₁.₇₁N₀.₁₉ and GaN(0001), with two interfaces", "formula": "Ga120Hf19Ti19H18N128O73", "method": "Quenched from the melt with the learned potential PET-MAD, and partly relaxed in r²SCAN with the channel's inner planes held. The barriers use this stack's line-up, HSE06 edges for the channel, and dielectric-dependent PBE0 edges for the vibrating glass. The channel is two mirrored halves, whose backs are capped with hydrogen and face each other across a gap.", "check_against_measurements": {"summary": "Barriers for holes were compared with 18 photoemission values from three groups, mostly of simple oxides on GaN. A change of insulator within one group's values was 0.63 eV off, against 1.03 eV for predicting no change, but among the metal oxides alone it was hardly better than predicting no change. Barriers for electrons failed the same check (1.6 eV off, no better than no change), and oxynitrides, the interface's own dipole and the other properties are unchecked.", "properties": {"barrier for holes": {"bar": "missed, with an error in a change of 0.63 eV, where 0.5 was allowed and predicting no change gives 1.03", "least_change_taken_as_resolved": "0.65 eV"}}, "failed": {"barrier for electrons": "an error in a change of 1.63 eV, against a bar of 0.50 and 1.60 for predicting no change"}}, "known_limit": "Against 12 measured cases on GaN and SiC, ten of this method's conduction edges were within about 0.8 eV, as often high as low. MgO's was about 3 eV too low, and that of an oxide of Al and Ti 1.5 eV too high. So a change in the barrier for electrons between insulators was no better than predicting none.", "caveats": ["By our own rule, a cell is partly crystallised if its cations' strongest Bragg peak is over half a perfect crystal's. Glassy ones have 0.15 to 0.4 of it, and some lie between.", "The hybrid's gaps of these glasses can miss those of real films by about 2 eV either way. Silica's is 9.9 eV against a measured 8.9 (Afanas'ev and Stesmans, 2000), and MgO's barriers on GaN are 2.3 eV for holes and 0.1 for electrons, against a measured 1.2 and 2.8 (Supardan and colleagues, 2019)."], "against_photoemission": "This very pair wasn't compared. In the check's HfO₂ on GaN, the barrier for holes is 0.31 eV above the median of 2 series of measurements (whose values span 1.3 eV). In the check's TiO₂ on GaN, the insulator's conduction edge over the channel's valence edge is 0.53 eV above one group's measured value, and the barrier for holes is 0.34 eV above one group's measured value. Nitrogen moves the valence edge, and this design may miss by another amount.", "quench_ps": 13.8, "partly_crystallised": false, "strongest_bragg_peak_of_the_cations": 0.428, "barriers_ev": {"electrons": 0.811, "holes": 0.34}, "r2scan_gap_at_one_k_point_ev": 2.149, "largest_force_left_ev_angstrom": 0.11, "structure_from_learned_potential": {"lattice_angstrom": [[9.567, 5.524, 0.0], [-9.567, 5.524, 0.0], [0.0, 0.0, 44.665]], "sites_fractional": [["Ga", 0.9946, 0.5017, 0.6277], ["Ga", 0.1671, 0.8395, 0.6266], ["Ga", 0.0008, 0.006, 0.6273], ["Ga", 0.1662, 0.3349, 0.628], ["Ga", 0.3289, 0.6659, 0.6278], ["Ga", 0.3361, 0.1713, 0.6316], ["Ga", 0.4962, 0.5064, 0.6297], ["Ga", 0.6627, 0.8374, 0.6279], ["Ga", 0.4949, 0.0002, 0.6279], ["Ga", 0.6642, 0.3381, 0.629], ["Ga", 0.8303, 0.6707, 0.6261], ["Ga", 0.8266, 0.1674, 0.6293], ["N", 0.1641, 0.6702, 0.6134], ["N", 0.3331, 0.0061, 0.6139], ["N", 0.1695, 0.1699, 0.614], ["N", 0.3302, 0.5013, 0.6133], ["N", 0.4949, 0.8338, 0.6136], ["N", 0.497, 0.3393, 0.6153], ["N", 0.6618, 0.6702, 0.6137], ["N", 0.8316, 0.0032, 0.6145], ["N", 0.6619, 0.169, 0.6142], ["N", 0.8293, 0.5031, 0.6133], ["N", 0.0, 0.8378, 0.6132], ["N", 0.996, 0.3326, 0.6152], ["Ga", 0.1666, 0.6671, 0.57], ["Ga", 0.3336, 0.0016, 0.5702], ["Ga", 0.1681, 0.1672, 0.5704], ["Ga", 0.3334, 0.5001, 0.57], ["Ga", 0.4991, 0.8332, 0.57], ["Ga", 0.4991, 0.334, 0.5711], ["Ga", 0.6652, 0.6666, 0.5701], ["Ga", 0.8332, 0.0005, 0.5703], ["Ga", 0.6661, 0.1672, 0.5704], ["Ga", 0.8325, 0.5, 0.5699], ["Ga", 0.0003, 0.8341, 0.5696], ["Ga", 0.9996, 0.3329, 0.5706], ["N", 0.0, 0.5, 0.5557], ["N", 0.1667, 0.8333, 0.5557], ["N", 0.0, 0.0, 0.5557], ["N", 0.1667, 0.3333, 0.5557], ["N", 0.3333, 0.6667, 0.5557], ["N", 0.3333, 0.1667, 0.5557], ["N", 0.5, 0.5, 0.5557], ["N", 0.6667, 0.8333, 0.5557], ["N", 0.5, 0.0, 0.5557], ["N", 0.6667, 0.3333, 0.5557], ["N", 0.8333, 0.6667, 0.5557], ["N", 0.8333, 0.1667, 0.5557], ["Ga", 0.0, 0.5, 0.5119], ["Ga", 0.1667, 0.8333, 0.5119], ["Ga", 0.0, 0.0, 0.5119], ["Ga", 0.1667, 0.3333, 0.5119], ["Ga", 0.3333, 0.6667, 0.5119], ["Ga", 0.3333, 0.1667, 0.5119], ["Ga", 0.5, 0.5, 0.5119], ["Ga", 0.6667, 0.8333, 0.5119], ["Ga", 0.5, 0.0, 0.5119], ["Ga", 0.6667, 0.3333, 0.5119], ["Ga", 0.8333, 0.6667, 0.5119], ["Ga", 0.8333, 0.1667, 0.5119], ["N", 0.1667, 0.6667, 0.4976], ["N", 0.3333, 1.0, 0.4976], ["N", 0.1667, 0.1667, 0.4976], ["N", 0.3333, 0.5, 0.4976], ["N", 0.5, 0.8333, 0.4976], ["N", 0.5, 0.3333, 0.4976], ["N", 0.6667, 0.6667, 0.4976], ["N", 0.8333, 1.0, 0.4976], ["N", 0.6667, 0.1667, 0.4976], ["N", 0.8333, 0.5, 0.4976], ["N", 0.0, 0.8333, 0.4976], ["N", 1.0, 0.3333, 0.4976], ["Ga", 0.1667, 0.6667, 0.4537], ["Ga", 0.3333, 1.0, 0.4537], ["Ga", 0.1667, 0.1667, 0.4537], ["Ga", 0.3333, 0.5, 0.4537], ["Ga", 0.5, 0.8333, 0.4537], ["Ga", 0.5, 0.3333, 0.4537], ["Ga", 0.6667, 0.6667, 0.4537], ["Ga", 0.8333, 1.0, 0.4537], ["Ga", 0.6667, 0.1667, 0.4537], ["Ga", 0.8333, 0.5, 0.4537], ["Ga", 0.0, 0.8333, 0.4537], ["Ga", 1.0, 0.3333, 0.4537], ["N", 0.0, 0.5, 0.4394], ["N", 0.1667, 0.8333, 0.4394], ["N", 0.0, 0.0, 0.4394], ["N", 0.1667, 0.3333, 0.4394], ["N", 0.3333, 0.6667, 0.4394], ["N", 0.3333, 0.1667, 0.4394], ["N", 0.5, 0.5, 0.4394], ["N", 0.6667, 0.8333, 0.4394], ["N", 0.5, 0.0, 0.4394], ["N", 0.6667, 0.3333, 0.4394], ["N", 0.8333, 0.6667, 0.4394], ["N", 0.8333, 0.1667, 0.4394], ["Ga", 0.0, 0.5, 0.3956], ["Ga", 0.1667, 0.8333, 0.3956], ["Ga", 0.0, 0.0, 0.3956], ["Ga", 0.1667, 0.3333, 0.3956], ["Ga", 0.3333, 0.6667, 0.3956], ["Ga", 0.3333, 0.1667, 0.3956], ["Ga", 0.5, 0.5, 0.3956], ["Ga", 0.6667, 0.8333, 0.3956], ["Ga", 0.5, 0.0, 0.3956], ["Ga", 0.6667, 0.3333, 0.3956], ["Ga", 0.8333, 0.6667, 0.3956], ["Ga", 0.8333, 0.1667, 0.3956], ["N", 0.1667, 0.6667, 0.3813], ["N", 0.3333, 1.0, 0.3813], ["N", 0.1667, 0.1667, 0.3813], ["N", 0.3333, 0.5, 0.3813], ["N", 0.5, 0.8333, 0.3813], ["N", 0.5, 0.3333, 0.3813], ["N", 0.6667, 0.6667, 0.3813], ["N", 0.8333, 1.0, 0.3813], ["N", 0.6667, 0.1667, 0.3813], ["N", 0.8333, 0.5, 0.3813], ["N", 0.0, 0.8333, 0.3813], ["N", 1.0, 0.3333, 0.3813], ["H", 0.3333, 1.0, 0.3584], ["H", 0.1667, 0.1667, 0.3584], ["H", 0.3333, 0.5, 0.3584], ["H", 0.5, 0.8333, 0.3584], ["H", 0.6667, 0.6667, 0.3584], ["H", 0.6667, 0.1667, 0.3584], ["H", 0.8333, 0.5, 0.3584], ["H", 0.0, 0.8333, 0.3584], ["H", 1.0, 0.3333, 0.3584], ["Ga", 0.999, 0.5022, 0.0006], ["Ga", 0.158, 0.8319, 0.0], ["Ga", 0.9999, 0.0053, 0.0006], ["Ga", 0.1613, 0.3319, 0.9988], ["Ga", 0.329, 0.6655, 0.0005], ["Ga", 0.3346, 0.1727, 0.9991], ["Ga", 0.4919, 0.4977, 0.0002], ["Ga", 0.6618, 0.8344, 0.0071], ["Ga", 0.5003, 0.0014, 0.0017], ["Ga", 0.6645, 0.3393, 0.9968], ["Ga", 0.8305, 0.6745, 0.9984], ["Ga", 0.8274, 0.1716, 0.9991], ["N", 0.165, 0.67, 0.0145], ["N", 0.3295, 0.9999, 0.0124], ["N", 0.1657, 0.1694, 0.0146], ["N", 0.3261, 0.4978, 0.0143], ["N", 0.4939, 0.8303, 0.0162], ["N", 0.5006, 0.337, 0.0147], ["N", 0.6608, 0.6659, 0.0143], ["N", 0.8299, 0.0038, 0.0131], ["N", 0.6642, 0.1739, 0.0142], ["N", 0.8321, 0.5066, 0.0123], ["N", 0.9965, 0.8375, 0.0151], ["N", 0.997, 0.334, 0.0145], ["Ga", 0.1664, 0.6671, 0.0582], ["Ga", 0.3323, 0.0002, 0.0575], ["Ga", 0.1674, 0.1679, 0.058], ["Ga", 0.332, 0.499, 0.058], ["Ga", 0.4978, 0.8325, 0.0597], ["Ga", 0.5007, 0.3335, 0.0579], ["Ga", 0.6661, 0.6647, 0.0587], ["Ga", 0.8348, 0.0024, 0.0586], ["Ga", 0.6672, 0.169, 0.0578], ["Ga", 0.8327, 0.5004, 0.0571], ["Ga", 0.9996, 0.8336, 0.0583], ["Ga", 0.0005, 0.3336, 0.0579], ["N", 0.0, 0.5, 0.0725], ["N", 0.1667, 0.8333, 0.0725], ["N", 0.0, 0.0, 0.0725], ["N", 0.1667, 0.3333, 0.0725], ["N", 0.3333, 0.6667, 0.0725], ["N", 0.3333, 0.1667, 0.0725], ["N", 0.5, 0.5, 0.0725], ["N", 0.6667, 0.8333, 0.0725], ["N", 0.5, 0.0, 0.0725], ["N", 0.6667, 0.3333, 0.0725], ["N", 0.8333, 0.6667, 0.0725], ["N", 0.8333, 0.1667, 0.0725], ["Ga", 0.0, 0.5, 0.1163], ["Ga", 0.1667, 0.8333, 0.1163], ["Ga", 0.0, 0.0, 0.1163], ["Ga", 0.1667, 0.3333, 0.1163], ["Ga", 0.3333, 0.6667, 0.1163], ["Ga", 0.3333, 0.1667, 0.1163], ["Ga", 0.5, 0.5, 0.1163], ["Ga", 0.6667, 0.8333, 0.1163], ["Ga", 0.5, 0.0, 0.1163], ["Ga", 0.6667, 0.3333, 0.1163], ["Ga", 0.8333, 0.6667, 0.1163], ["Ga", 0.8333, 0.1667, 0.1163], ["N", 0.1667, 0.6667, 0.1306], ["N", 0.3333, 1.0, 0.1306], ["N", 0.1667, 0.1667, 0.1306], ["N", 0.3333, 0.5, 0.1306], ["N", 0.5, 0.8333, 0.1306], ["N", 0.5, 0.3333, 0.1306], ["N", 0.6667, 0.6667, 0.1306], ["N", 0.8333, 1.0, 0.1306], ["N", 0.6667, 0.1667, 0.1306], ["N", 0.8333, 0.5, 0.1306], ["N", 0.0, 0.8333, 0.1306], ["N", 1.0, 0.3333, 0.1306], ["Ga", 0.1667, 0.6667, 0.1744], ["Ga", 0.3333, 1.0, 0.1744], ["Ga", 0.1667, 0.1667, 0.1744], ["Ga", 0.3333, 0.5, 0.1744], ["Ga", 0.5, 0.8333, 0.1744], ["Ga", 0.5, 0.3333, 0.1744], ["Ga", 0.6667, 0.6667, 0.1744], ["Ga", 0.8333, 1.0, 0.1744], ["Ga", 0.6667, 0.1667, 0.1744], ["Ga", 0.8333, 0.5, 0.1744], ["Ga", 0.0, 0.8333, 0.1744], ["Ga", 1.0, 0.3333, 0.1744], ["N", 0.0, 0.5, 0.1888], ["N", 0.1667, 0.8333, 0.1888], ["N", 0.0, 0.0, 0.1888], ["N", 0.1667, 0.3333, 0.1888], ["N", 0.3333, 0.6667, 0.1888], ["N", 0.3333, 0.1667, 0.1888], ["N", 0.5, 0.5, 0.1888], ["N", 0.6667, 0.8333, 0.1888], ["N", 0.5, 0.0, 0.1888], ["N", 0.6667, 0.3333, 0.1888], ["N", 0.8333, 0.6667, 0.1888], ["N", 0.8333, 0.1667, 0.1888], ["Ga", 0.0, 0.5, 0.2326], ["Ga", 0.1667, 0.8333, 0.2326], ["Ga", 0.0, 0.0, 0.2326], ["Ga", 0.1667, 0.3333, 0.2326], ["Ga", 0.3333, 0.6667, 0.2326], ["Ga", 0.3333, 0.1667, 0.2326], ["Ga", 0.5, 0.5, 0.2326], ["Ga", 0.6667, 0.8333, 0.2326], ["Ga", 0.5, 0.0, 0.2326], ["Ga", 0.6667, 0.3333, 0.2326], ["Ga", 0.8333, 0.6667, 0.2326], ["Ga", 0.8333, 0.1667, 0.2326], ["N", 0.1667, 0.6667, 0.2469], ["N", 0.3333, 1.0, 0.2469], ["N", 0.1667, 0.1667, 0.2469], ["N", 0.3333, 0.5, 0.2469], ["N", 0.5, 0.8333, 0.2469], ["N", 0.5, 0.3333, 0.2469], ["N", 0.6667, 0.6667, 0.2469], ["N", 0.8333, 1.0, 0.2469], ["N", 0.6667, 0.1667, 0.2469], ["N", 0.8333, 0.5, 0.2469], ["N", 0.0, 0.8333, 0.2469], ["N", 1.0, 0.3333, 0.2469], ["H", 0.3333, 1.0, 0.2698], ["H", 0.1667, 0.1667, 0.2698], ["H", 0.3333, 0.5, 0.2698], ["H", 0.5, 0.8333, 0.2698], ["H", 0.6667, 0.6667, 0.2698], ["H", 0.6667, 0.1667, 0.2698], ["H", 0.8333, 0.5, 0.2698], ["H", 0.0, 0.8333, 0.2698], ["H", 1.0, 0.3333, 0.2698], ["Hf", 0.705, 0.2428, 0.8968], ["O", 0.5583, 0.5516, 0.9069], ["Ti", 0.9806, 0.7406, 0.8654], ["Ti", 0.2083, 0.1893, 0.6922], ["O", 0.8877, 0.3961, 0.7847], ["O", 0.1691, 0.5281, 0.7192], ["Hf", 0.4937, 0.1282, 0.7745], ["Hf", 0.7826, 0.2365, 0.8143], ["Hf", 0.4659, 0.4592, 0.7523], ["O", 0.359, 0.3575, 0.791], ["O", 0.3153, 0.3274, 0.9081], ["O", 0.6728, 0.0438, 0.9016], ["O", 0.6773, 0.9277, 0.7248], ["N", 0.3438, 0.1639, 0.6751], ["O", 0.6432, 0.8533, 0.6694], ["O", 0.0256, 0.0203, 0.959], ["Ti", 0.1768, 0.0242, 0.8314], ["O", 0.8085, 0.8989, 0.7928], ["O", 0.9676, 0.7956, 0.7665], ["O", 0.327, 0.6609, 0.9593], ["O", 0.1685, 0.8466, 0.6696], ["O", 0.6651, 0.3496, 0.6694], ["O", 0.0256, 0.0837, 0.7532], ["O", 0.8333, 0.737, 0.9597], ["O", 0.6468, 0.643, 0.8232], ["O", 0.3135, 0.8094, 0.7205], ["O", 0.2203, 0.5384, 0.9091], ["O", 0.9335, 0.6562, 0.8169], ["Hf", 0.0901, 0.4754, 0.8703], ["O", 0.1456, 0.0022, 0.713], ["O", 0.8821, 0.2178, 0.7348], ["Ti", 0.3195, 0.4957, 0.697], ["O", 0.6963, 0.7702, 0.8728], ["Ti", 0.3377, 0.8118, 0.8296], ["O", 0.8395, 0.4666, 0.73], ["Ti", 0.9859, 0.3363, 0.9383], ["Ti", 0.5071, 0.9474, 0.9276], ["O", 0.8308, 0.7197, 0.6659], ["Hf", 0.6319, 0.7086, 0.6992], ["O", 0.6671, 0.2126, 0.8533], ["Ti", 0.646, 0.5878, 0.8695], ["O", 0.805, 0.5848, 0.8659], ["O", 0.5933, 0.3478, 0.8879], ["Hf", 0.3178, 0.6906, 0.7557], ["N", 0.3143, 0.8607, 0.9217], ["Hf", 0.1477, 0.2401, 0.7853], ["O", 0.5235, 0.3018, 0.7499], ["O", 0.2694, 0.4635, 0.8471], ["O", 0.9271, 0.1675, 0.7981], ["Hf", 0.8101, 0.0446, 0.7578], ["N", 0.915, 0.3626, 0.9032], ["O", 0.0111, 0.7189, 0.7137], ["Hf", 0.1461, 0.6615, 0.6901], ["Hf", 0.6061, 0.8851, 0.8698], ["Hf", 0.4075, 0.5856, 0.9272], ["N", 0.345, 0.209, 0.9579], ["Hf", 0.3449, 0.0022, 0.7031], ["O", 0.9919, 0.5184, 0.6679], ["Ti", 0.4442, 0.5667, 0.8209], ["O", 0.4648, 0.7353, 0.8377], ["O", 0.1905, 0.8824, 0.8537], ["N", 0.9724, 0.8951, 0.8377], ["O", 0.7161, 0.6075, 0.7706], ["O", 0.2935, 0.634, 0.6684], ["Hf", 0.6505, 0.3429, 0.7117], ["Ti", 0.9901, 0.8532, 0.9396], ["Ti", 0.9807, 0.8455, 0.6878], ["O", 0.1168, 0.6225, 0.7697], ["O", 0.5607, 0.1209, 0.7175], ["Ti", 0.6411, 0.0139, 0.6912], ["O", 0.95, 0.8014, 0.9002], ["O", 0.665, 0.0944, 0.7795], ["O", 0.0242, 0.0171, 0.669], ["O", 0.7662, 0.0353, 0.8436], ["O", 0.0265, 0.5018, 0.9593], ["Ti", 0.1094, 0.9657, 0.7545], ["O", 0.1402, 0.4005, 0.7711], ["N", 0.1778, 0.6424, 0.8344], ["O", 0.0679, 0.6457, 0.8893], ["O", 0.1385, 0.3102, 0.9562], ["O", 0.1714, 0.0532, 0.7907], ["N", 0.4546, 0.6271, 0.7253], ["O", 0.4757, 0.9762, 0.67], ["O", 0.5121, 0.7823, 0.9115], ["Ti", 0.2404, 0.303, 0.8666], ["O", 0.4404, 0.9285, 0.8632], ["Ti", 0.9036, 0.0165, 0.8259], ["O", 0.5592, 0.9813, 0.965], ["Hf", 0.5152, 0.2655, 0.8419], ["O", 0.627, 0.2926, 0.8043], ["O", 0.0866, 0.2825, 0.882], ["Ti", 0.1967, 0.1811, 0.9372], ["O", 0.6491, 0.5342, 0.7173], ["O", 0.0979, 0.7869, 0.9591], ["O", 0.7805, 0.1394, 0.6703], ["O", 0.1696, 0.0256, 0.9138], ["O", 0.4798, 0.5029, 0.9591], ["Hf", 0.9932, 0.4141, 0.7467], ["Hf", 0.311, 0.9929, 0.8921], ["O", 0.4899, 0.5503, 0.6706], ["Ti", 0.0244, 0.5616, 0.8078], ["O", 0.4794, 0.4318, 0.8478], ["Hf", 0.5122, 0.3621, 0.93], ["O", 0.1184, 0.1715, 0.8316], ["O", 0.9456, 0.3987, 0.8374], ["O", 0.8365, 0.8019, 0.7179], ["O", 0.4274, 0.6077, 0.7825], ["O", 0.1937, 0.3292, 0.6692], ["O", 0.3901, 0.0849, 0.8154], ["O", 0.4977, 0.1203, 0.9142], ["N", 0.3052, 0.3416, 0.7219], ["O", 0.8425, 0.2059, 0.9585], ["Hf", 0.1604, 0.6694, 0.9303], ["O", 0.3773, 0.8385, 0.7885], ["Ti", 0.8421, 0.6465, 0.7371], ["Ti", 0.8155, 0.7273, 0.8015], ["O", 0.3101, 0.158, 0.8617], ["O", 0.6564, 0.3615, 0.9559], ["O", 0.3141, 0.0199, 0.7497]]}, "structure_after_r2scan": {"lattice_angstrom": [[9.567, 5.524, 0.0], [-9.567, 5.524, 0.0], [0.0, 0.0, 44.665]], "sites_fractional": [["Ga", 0.997, 0.4989, 0.6279], ["Ga", 0.1695, 0.8354, 0.6266], ["Ga", 0.0031, 0.0027, 0.6276], ["Ga", 0.1693, 0.3317, 0.6284], ["Ga", 0.3315, 0.6626, 0.6276], ["Ga", 0.3386, 0.1674, 0.6314], ["Ga", 0.499, 0.5036, 0.6295], ["Ga", 0.6649, 0.8345, 0.6277], ["Ga", 0.4978, 0.9975, 0.6282], ["Ga", 0.6661, 0.3349, 0.6294], ["Ga", 0.8322, 0.6684, 0.6264], ["Ga", 0.8293, 0.1649, 0.6293], ["N", 0.1663, 0.6668, 0.6133], ["N", 0.3355, 0.0023, 0.6139], ["N", 0.1714, 0.1666, 0.614], ["N", 0.3325, 0.498, 0.6133], ["N", 0.4974, 0.8315, 0.6136], ["N", 0.4997, 0.3366, 0.6153], ["N", 0.6646, 0.6681, 0.6136], ["N", 0.8343, 0.0008, 0.6145], ["N", 0.6644, 0.1664, 0.6144], ["N", 0.8312, 0.5007, 0.6137], ["N", 0.0022, 0.835, 0.6133], ["N", 0.999, 0.3301, 0.6154], ["Ga", 0.1668, 0.6668, 0.57], ["Ga", 0.334, 0.0012, 0.5703], ["Ga", 0.1682, 0.1669, 0.5705], ["Ga", 0.3335, 0.4996, 0.5701], ["Ga", 0.4993, 0.8331, 0.5701], ["Ga", 0.4995, 0.3337, 0.5712], ["Ga", 0.6657, 0.6665, 0.57], ["Ga", 0.8337, 0.0004, 0.5704], ["Ga", 0.6663, 0.1669, 0.5706], ["Ga", 0.8327, 0.4998, 0.5702], ["Ga", 0.0005, 0.8338, 0.5698], ["Ga", 0.0, 0.3326, 0.5708], ["N", 0.0, 0.5, 0.5557], ["N", 0.1667, 0.8333, 0.5557], ["N", 0.0, 0.0, 0.5557], ["N", 0.1667, 0.3333, 0.5557], ["N", 0.3333, 0.6667, 0.5557], ["N", 0.3333, 0.1667, 0.5557], ["N", 0.5, 0.5, 0.5557], ["N", 0.6667, 0.8333, 0.5557], ["N", 0.5, 0.0, 0.5557], ["N", 0.6667, 0.3333, 0.5557], ["N", 0.8333, 0.6667, 0.5557], ["N", 0.8333, 0.1667, 0.5557], ["Ga", 0.0, 0.5, 0.5119], ["Ga", 0.1667, 0.8333, 0.5119], ["Ga", 0.0, 0.0, 0.5119], ["Ga", 0.1667, 0.3333, 0.5119], ["Ga", 0.3333, 0.6667, 0.5119], ["Ga", 0.3333, 0.1667, 0.5119], ["Ga", 0.5, 0.5, 0.5119], ["Ga", 0.6667, 0.8333, 0.5119], ["Ga", 0.5, 0.0, 0.5119], ["Ga", 0.6667, 0.3333, 0.5119], ["Ga", 0.8333, 0.6667, 0.5119], ["Ga", 0.8333, 0.1667, 0.5119], ["N", 0.1667, 0.6667, 0.4976], ["N", 0.3333, 1.0, 0.4976], ["N", 0.1667, 0.1667, 0.4976], ["N", 0.3333, 0.5, 0.4976], ["N", 0.5, 0.8333, 0.4976], ["N", 0.5, 0.3333, 0.4976], ["N", 0.6667, 0.6667, 0.4976], ["N", 0.8333, 1.0, 0.4976], ["N", 0.6667, 0.1667, 0.4976], ["N", 0.8333, 0.5, 0.4976], ["N", 0.0, 0.8333, 0.4976], ["N", 1.0, 0.3333, 0.4976], ["Ga", 0.1667, 0.6667, 0.4537], ["Ga", 0.3333, 1.0, 0.4537], ["Ga", 0.1667, 0.1667, 0.4537], ["Ga", 0.3333, 0.5, 0.4537], ["Ga", 0.5, 0.8333, 0.4537], ["Ga", 0.5, 0.3333, 0.4537], ["Ga", 0.6667, 0.6667, 0.4537], ["Ga", 0.8333, 1.0, 0.4537], ["Ga", 0.6667, 0.1667, 0.4537], ["Ga", 0.8333, 0.5, 0.4537], ["Ga", 0.0, 0.8333, 0.4537], ["Ga", 1.0, 0.3333, 0.4537], ["N", 0.0, 0.5, 0.4394], ["N", 0.1667, 0.8333, 0.4394], ["N", 0.0, 0.0, 0.4394], ["N", 0.1667, 0.3333, 0.4394], ["N", 0.3333, 0.6667, 0.4394], ["N", 0.3333, 0.1667, 0.4394], ["N", 0.5, 0.5, 0.4394], ["N", 0.6667, 0.8333, 0.4394], ["N", 0.5, 0.0, 0.4394], ["N", 0.6667, 0.3333, 0.4394], ["N", 0.8333, 0.6667, 0.4394], ["N", 0.8333, 0.1667, 0.4394], ["Ga", 0.0, 0.5, 0.3956], ["Ga", 0.1667, 0.8333, 0.3956], ["Ga", 0.0, 0.0, 0.3956], ["Ga", 0.1667, 0.3333, 0.3956], ["Ga", 0.3333, 0.6667, 0.3956], ["Ga", 0.3333, 0.1667, 0.3956], ["Ga", 0.5, 0.5, 0.3956], ["Ga", 0.6667, 0.8333, 0.3956], ["Ga", 0.5, 0.0, 0.3956], ["Ga", 0.6667, 0.3333, 0.3956], ["Ga", 0.8333, 0.6667, 0.3956], ["Ga", 0.8333, 0.1667, 0.3956], ["N", 0.1667, 0.6667, 0.3813], ["N", 0.3333, 1.0, 0.3813], ["N", 0.1667, 0.1667, 0.3813], ["N", 0.3333, 0.5, 0.3813], ["N", 0.5, 0.8333, 0.3813], ["N", 0.5, 0.3333, 0.3813], ["N", 0.6667, 0.6667, 0.3813], ["N", 0.8333, 1.0, 0.3813], ["N", 0.6667, 0.1667, 0.3813], ["N", 0.8333, 0.5, 0.3813], ["N", 0.0, 0.8333, 0.3813], ["N", 1.0, 0.3333, 0.3813], ["H", 0.3333, 1.0, 0.3584], ["H", 0.1667, 0.1667, 0.3584], ["H", 0.3333, 0.5, 0.3584], ["H", 0.5, 0.8333, 0.3584], ["H", 0.6667, 0.6667, 0.3584], ["H", 0.6667, 0.1667, 0.3584], ["H", 0.8333, 0.5, 0.3584], ["H", 0.0, 0.8333, 0.3584], ["H", 1.0, 0.3333, 0.3584], ["Ga", 0.0022, 0.5, 0.0002], ["Ga", 0.1618, 0.8287, 0.9995], ["Ga", 0.0041, 0.003, 0.0001], ["Ga", 0.1647, 0.3291, 0.9987], ["Ga", 0.3323, 0.6622, 1.0], ["Ga", 0.3392, 0.1706, 0.9991], ["Ga", 0.4963, 0.4965, 0.0002], ["Ga", 0.6635, 0.8344, 0.0056], ["Ga", 0.5039, 0.9975, 0.0011], ["Ga", 0.6679, 0.337, 0.9972], ["Ga", 0.8338, 0.6728, 0.9982], ["Ga", 0.8299, 0.1691, 0.9987], ["N", 0.1683, 0.6671, 0.0143], ["N", 0.3334, 0.9971, 0.0122], ["N", 0.1696, 0.1672, 0.0146], ["N", 0.3294, 0.4951, 0.0143], ["N", 0.4953, 0.8269, 0.0166], ["N", 0.5043, 0.3359, 0.0148], ["N", 0.6646, 0.6665, 0.0139], ["N", 0.8337, 0.0021, 0.0129], ["N", 0.6666, 0.1707, 0.014], ["N", 0.8358, 0.5051, 0.0124], ["N", 0.0006, 0.8357, 0.0148], ["N", 0.9997, 0.3318, 0.0143], ["Ga", 0.1669, 0.6668, 0.0579], ["Ga", 0.3328, 0.9997, 0.0572], ["Ga", 0.1677, 0.1676, 0.0579], ["Ga", 0.3323, 0.4988, 0.0578], ["Ga", 0.498, 0.8321, 0.0595], ["Ga", 0.501, 0.3334, 0.0579], ["Ga", 0.6665, 0.6652, 0.0583], ["Ga", 0.835, 0.002, 0.0582], ["Ga", 0.6672, 0.1685, 0.0577], ["Ga", 0.8333, 0.5004, 0.057], ["Ga", 0.0001, 0.8335, 0.058], ["Ga", 0.0007, 0.3334, 0.0577], ["N", 0.0, 0.5, 0.0725], ["N", 0.1667, 0.8333, 0.0725], ["N", 0.0, 0.0, 0.0725], ["N", 0.1667, 0.3333, 0.0725], ["N", 0.3333, 0.6667, 0.0725], ["N", 0.3333, 0.1667, 0.0725], ["N", 0.5, 0.5, 0.0725], ["N", 0.6667, 0.8333, 0.0725], ["N", 0.5, 0.0, 0.0725], ["N", 0.6667, 0.3333, 0.0725], ["N", 0.8333, 0.6667, 0.0725], ["N", 0.8333, 0.1667, 0.0725], ["Ga", 0.0, 0.5, 0.1163], ["Ga", 0.1667, 0.8333, 0.1163], ["Ga", 0.0, 0.0, 0.1163], ["Ga", 0.1667, 0.3333, 0.1163], ["Ga", 0.3333, 0.6667, 0.1163], ["Ga", 0.3333, 0.1667, 0.1163], ["Ga", 0.5, 0.5, 0.1163], ["Ga", 0.6667, 0.8333, 0.1163], ["Ga", 0.5, 0.0, 0.1163], ["Ga", 0.6667, 0.3333, 0.1163], ["Ga", 0.8333, 0.6667, 0.1163], ["Ga", 0.8333, 0.1667, 0.1163], ["N", 0.1667, 0.6667, 0.1306], ["N", 0.3333, 1.0, 0.1306], ["N", 0.1667, 0.1667, 0.1306], ["N", 0.3333, 0.5, 0.1306], ["N", 0.5, 0.8333, 0.1306], ["N", 0.5, 0.3333, 0.1306], ["N", 0.6667, 0.6667, 0.1306], ["N", 0.8333, 1.0, 0.1306], ["N", 0.6667, 0.1667, 0.1306], ["N", 0.8333, 0.5, 0.1306], ["N", 0.0, 0.8333, 0.1306], ["N", 1.0, 0.3333, 0.1306], ["Ga", 0.1667, 0.6667, 0.1744], ["Ga", 0.3333, 1.0, 0.1744], ["Ga", 0.1667, 0.1667, 0.1744], ["Ga", 0.3333, 0.5, 0.1744], ["Ga", 0.5, 0.8333, 0.1744], ["Ga", 0.5, 0.3333, 0.1744], ["Ga", 0.6667, 0.6667, 0.1744], ["Ga", 0.8333, 1.0, 0.1744], ["Ga", 0.6667, 0.1667, 0.1744], ["Ga", 0.8333, 0.5, 0.1744], ["Ga", 0.0, 0.8333, 0.1744], ["Ga", 1.0, 0.3333, 0.1744], ["N", 0.0, 0.5, 0.1888], ["N", 0.1667, 0.8333, 0.1888], ["N", 0.0, 0.0, 0.1888], ["N", 0.1667, 0.3333, 0.1888], ["N", 0.3333, 0.6667, 0.1888], ["N", 0.3333, 0.1667, 0.1888], ["N", 0.5, 0.5, 0.1888], ["N", 0.6667, 0.8333, 0.1888], ["N", 0.5, 0.0, 0.1888], ["N", 0.6667, 0.3333, 0.1888], ["N", 0.8333, 0.6667, 0.1888], ["N", 0.8333, 0.1667, 0.1888], ["Ga", 0.0, 0.5, 0.2326], ["Ga", 0.1667, 0.8333, 0.2326], ["Ga", 0.0, 0.0, 0.2326], ["Ga", 0.1667, 0.3333, 0.2326], ["Ga", 0.3333, 0.6667, 0.2326], ["Ga", 0.3333, 0.1667, 0.2326], ["Ga", 0.5, 0.5, 0.2326], ["Ga", 0.6667, 0.8333, 0.2326], ["Ga", 0.5, 0.0, 0.2326], ["Ga", 0.6667, 0.3333, 0.2326], ["Ga", 0.8333, 0.6667, 0.2326], ["Ga", 0.8333, 0.1667, 0.2326], ["N", 0.1667, 0.6667, 0.2469], ["N", 0.3333, 1.0, 0.2469], ["N", 0.1667, 0.1667, 0.2469], ["N", 0.3333, 0.5, 0.2469], ["N", 0.5, 0.8333, 0.2469], ["N", 0.5, 0.3333, 0.2469], ["N", 0.6667, 0.6667, 0.2469], ["N", 0.8333, 1.0, 0.2469], ["N", 0.6667, 0.1667, 0.2469], ["N", 0.8333, 0.5, 0.2469], ["N", 0.0, 0.8333, 0.2469], ["N", 1.0, 0.3333, 0.2469], ["H", 0.3333, 1.0, 0.2698], ["H", 0.1667, 0.1667, 0.2698], ["H", 0.3333, 0.5, 0.2698], ["H", 0.5, 0.8333, 0.2698], ["H", 0.6667, 0.6667, 0.2698], ["H", 0.6667, 0.1667, 0.2698], ["H", 0.8333, 0.5, 0.2698], ["H", 0.0, 0.8333, 0.2698], ["H", 1.0, 0.3333, 0.2698], ["Hf", 0.7149, 0.2283, 0.8981], ["O", 0.567, 0.5446, 0.9059], ["Ti", 0.9919, 0.7284, 0.8649], ["Ti", 0.2166, 0.1825, 0.6922], ["O", 0.8996, 0.3765, 0.7849], ["O", 0.1787, 0.5192, 0.719], ["Hf", 0.5081, 0.1196, 0.7746], ["Hf", 0.7934, 0.2173, 0.8154], ["Hf", 0.4772, 0.4517, 0.752], ["O", 0.3704, 0.3518, 0.7913], ["O", 0.3273, 0.3215, 0.9089], ["O", 0.6838, 0.0297, 0.9016], ["O", 0.6865, 0.9159, 0.7244], ["N", 0.3472, 0.1526, 0.6744], ["O", 0.6496, 0.8463, 0.6692], ["O", 0.0358, 0.0156, 0.9588], ["Ti", 0.1922, 0.0141, 0.8313], ["O", 0.8192, 0.8851, 0.7924], ["O", 0.9797, 0.7821, 0.7671], ["O", 0.3343, 0.6512, 0.9589], ["O", 0.1717, 0.836, 0.6693], ["O", 0.6681, 0.3383, 0.6698], ["O", 0.0382, 0.0739, 0.7525], ["O", 0.8432, 0.7314, 0.9592], ["O", 0.657, 0.6302, 0.8224], ["O", 0.3217, 0.8011, 0.7205], ["O", 0.2271, 0.5262, 0.909], ["O", 0.9422, 0.6384, 0.8175], ["Hf", 0.1011, 0.4609, 0.8699], ["O", 0.1553, 0.9929, 0.7128], ["O", 0.8899, 0.203, 0.7344], ["Ti", 0.3319, 0.4902, 0.697], ["O", 0.7152, 0.7682, 0.8713], ["Ti", 0.3518, 0.7903, 0.8292], ["O", 0.8514, 0.4573, 0.7302], ["Ti", 0.9936, 0.3275, 0.939], ["Ti", 0.5152, 0.9313, 0.9277], ["O", 0.8341, 0.7131, 0.6665], ["Hf", 0.6455, 0.7035, 0.6989], ["O", 0.6813, 0.2027, 0.8546], ["Ti", 0.6582, 0.5847, 0.8686], ["O", 0.8126, 0.5742, 0.8664], ["O", 0.602, 0.3308, 0.8899], ["Hf", 0.3263, 0.6782, 0.7554], ["N", 0.3226, 0.8451, 0.921], ["Hf", 0.157, 0.2266, 0.7856], ["O", 0.5359, 0.2943, 0.7506], ["O", 0.2814, 0.4478, 0.8471], ["O", 0.9408, 0.1529, 0.7981], ["Hf", 0.8198, 0.0315, 0.7577], ["N", 0.9278, 0.3504, 0.9033], ["O", 0.0215, 0.7123, 0.7139], ["Hf", 0.1533, 0.6521, 0.6904], ["Hf", 0.6162, 0.8752, 0.8694], ["Hf", 0.4143, 0.5742, 0.9266], ["N", 0.3562, 0.2033, 0.9579], ["Hf", 0.3547, 0.9943, 0.7035], ["O", 0.9976, 0.5119, 0.668], ["Ti", 0.4546, 0.5479, 0.8198], ["O", 0.4769, 0.7184, 0.8377], ["O", 0.199, 0.8707, 0.8541], ["N", 0.9828, 0.8806, 0.8372], ["O", 0.729, 0.5956, 0.7706], ["O", 0.3005, 0.6287, 0.6681], ["Hf", 0.6617, 0.3357, 0.7122], ["Ti", 0.0008, 0.8476, 0.9392], ["Ti", 0.9907, 0.8383, 0.6878], ["O", 0.1244, 0.6068, 0.7698], ["O", 0.5699, 0.1127, 0.7182], ["Ti", 0.6501, 0.0057, 0.6913], ["O", 0.967, 0.7921, 0.9001], ["O", 0.6762, 0.0786, 0.7796], ["O", 0.03, 0.0079, 0.6691], ["O", 0.7737, 0.0252, 0.8421], ["O", 0.0319, 0.4953, 0.9593], ["Ti", 0.1202, 0.954, 0.7542], ["O", 0.1508, 0.3855, 0.77], ["N", 0.1888, 0.624, 0.8336], ["O", 0.0761, 0.63, 0.8881], ["O", 0.1471, 0.3035, 0.9566], ["O", 0.1765, 0.038, 0.7908], ["N", 0.4658, 0.618, 0.725], ["O", 0.4845, 0.9719, 0.6701], ["O", 0.5208, 0.769, 0.9103], ["Ti", 0.2506, 0.288, 0.8664], ["O", 0.4508, 0.9158, 0.8619], ["Ti", 0.9111, 0.9987, 0.8256], ["O", 0.5668, 0.9667, 0.9656], ["Hf", 0.5305, 0.2547, 0.8425], ["O", 0.6415, 0.2772, 0.8049], ["O", 0.0976, 0.2665, 0.8823], ["Ti", 0.2078, 0.174, 0.9371], ["O", 0.6614, 0.5271, 0.7172], ["O", 0.1096, 0.7832, 0.9586], ["O", 0.7881, 0.1325, 0.6703], ["O", 0.1835, 0.0182, 0.9144], ["O", 0.4911, 0.5001, 0.9592], ["Hf", 0.0021, 0.3992, 0.7466], ["Hf", 0.3213, 0.9803, 0.892], ["O", 0.4997, 0.5451, 0.6704], ["Ti", 0.0334, 0.5437, 0.8076], ["O", 0.4951, 0.4196, 0.8475], ["Hf", 0.525, 0.3602, 0.93], ["O", 0.1331, 0.1586, 0.832], ["O", 0.9577, 0.381, 0.8374], ["O", 0.8484, 0.7952, 0.7186], ["O", 0.4382, 0.5988, 0.7819], ["O", 0.2013, 0.3209, 0.6692], ["O", 0.4002, 0.0814, 0.8147], ["O", 0.5066, 0.0988, 0.9143], ["N", 0.3191, 0.3339, 0.7213], ["O", 0.8438, 0.1981, 0.9581], ["Hf", 0.1651, 0.6567, 0.9294], ["O", 0.3867, 0.8265, 0.7883], ["Ti", 0.8536, 0.6376, 0.7373], ["Ti", 0.8301, 0.7144, 0.8015], ["O", 0.3245, 0.1461, 0.8624], ["O", 0.6652, 0.3558, 0.9565], ["O", 0.3246, 0.0137, 0.7499]]}, "definitions": "The barrier for holes is the channel's valence edge less the insulator's, and that for electrons is the insulator's conduction edge less the channel's. By our own rule, the glass's valence edge passes over one filled level for every 20 anions, which in oxides usually puts it 0.2 to 0.7 eV under the highest, and with nitrogen can put it further. Its conduction edge passes over up to as many empty levels that are spread over fewer than ten atoms.", "run_times": ["r²SCAN and HSE06 on the channel's crystal (4 atoms): 11 s on 16 vCPUs (Intel Xeon).", "melt, quench and vibrations of the glass with PET-MAD, 6 runs (99 atoms): 1,106 to 1,254 s each on 4 vCPUs (Intel Xeon).", "r²SCAN relaxation of the glass in the DFT code, 6 runs (99 atoms): 275 to 883 s each on 16 vCPUs (AMD EPYC, Intel Xeon).", "levels of the glass in the DFT code, once with HSE06 and twice with dielectric-dependent PBE0, 6 runs (99 atoms): 352 to 771 s each on 16 vCPUs (AMD EPYC).", "melt and quench of the insulator on the channel with PET-MAD, 10 runs (287 atoms): 1,051 to 2,146 s each on 16 vCPUs (AMD EPYC, Intel Xeon).", "r²SCAN relaxation of the stack in the DFT code, 10 runs (377 atoms): 441 to 1,042 s each on 16 vCPUs (AMD EPYC, Intel Xeon)."]}